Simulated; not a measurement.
{"formula": "InAs", "space_group": "F-43m", "property": "the optical frequencies, with the atoms that move in each", "method": {"name": "lattice dynamics at Γ, starting from the crystal as relaxed in RPBE", "program": "our DFT code", "run_in": "RPBE", "as_run": ["Our DFT code calculated the vibrations at Γ by perturbation theory in RPBE, for the relaxed crystal."], "in_general": "The harmonic frequencies at the zone centre of the primitive cell are calculated in the ground state's own method and magnetic order, for a metal or an insulator. They leave out the longitudinal shift, anharmonicity and the rest of the zone, so they can't show that a crystal is stable. Against 15 or more crystals' measurements, r²SCAN's and HSE06's highest frequency was typically 2 or 3% off, more if soft. Our DFT code gives the force constants, or VASP the forces on displaced atoms, from which our own scripts take them. The scripts impose the crystal's symmetry and the acoustic sum rule, and find the modes."}, "notes": ["Our DFT code calculated the vibrations at Γ by perturbation theory in RPBE, for the relaxed crystal."], "structure": {"cell": {"a": 6.255}, "sites": [["In", "4a", 0, 0, 0], ["As", "4c", 0.25, 0.25, 0.25]], "relaxed_in": "RPBE", "starting_structure": "a measured one from the Crystallography Open Database"}, "values": {"lowest_optical_vibration_at_Γ_in_cm⁻¹": 193, "highest_vibration_at_Γ_without_the_longitudinal_shift_in_cm⁻¹": 193}, "notes_on_the_results": {"notes": ["Optical vibrations at Γ in cm⁻¹: 193 (×3). Its kinetic energy is 61% As and 39% In.", "Each element's frequency in cm⁻¹, if one of its atoms moved in every primitive cell, all in step, with the other atoms held, as a root mean square over sites and directions: In 121 and As 150. The root mean square of all the frequencies at Γ, with the three acoustic ones as zero, is 136 cm⁻¹."]}, "run_times": {"this_calculation": ["Our DFT code, RPBE DFPT Γ-point phonons with their ground state (2 atoms, 15×15×15 k-mesh): 48 s on 4 vCPUs (Intel Xeon)."]}}